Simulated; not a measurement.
{"formula": "Cs3SrCr2Cl9", "space_group": "C2", "property": "magnetic ground state among collinear orders", "method": {"name": "r²SCAN+U+rVV10 (U = 1 eV on Cr)", "program": "dft", "known_error": "On oxides and halides with a U in our tests, it told rightly whether a magnet has a net moment or is an antiferromagnet in 158 of 184, missed measured ordered moments by 0.3 μB on average, and gave an order to 10 of 11 that really have none. Its competing phases and elements may have used any of our builds. Put on one zero, their energies agreed within 0.13 meV per atom in nine of ten, but about one magnetic run in fifty ended in another state."}, "notes": ["The moments are spins alone, and a site's is that within a sphere whose radius is about 0.4 of its atom's shortest bond.", "In our tests on five chlorides and bromides, the gap in r²SCAN with a U was up to 1.5 eV too narrow.", "With a U, an order of the d orbitals can distort a crystal far more than it really does."], "caution": "Some of these results are doubtful; see the notes after them.", "values": {"magnetic_order": "ferromagnetic", "kind_of_order_is_decided_in_this_method": false, "net_moment_μB_per_formula_unit": 8.0, "magnetisation_T": 0.22, "site_moments_μB": {"Cr": 3.45}, "list_of_orders": [{"order": "parallel spins", "energy_meV_per_magnetic_atom": 0}, {"order": "spins opposed in none of the Cr–Cr pairs at 4.98 Å, none at 5.20 Å and all at 7.57 Å", "energy_meV_per_magnetic_atom": 0.6}, {"order": "spins opposed in all of the Cr–Cr pairs at 4.98 Å, none at 5.20 Å and all at 7.57 Å", "energy_meV_per_magnetic_atom": 4.3}, {"order": "spins opposed in all of the Cr–Cr pairs at 4.98 Å, none at 5.20 Å and none at 7.57 Å", "energy_meV_per_magnetic_atom": 5.1}, {"order": "spins opposed in all of the Cr–Cr pairs at 4.98 Å, all at 5.20 Å and none at 7.57 Å", "energy_meV_per_magnetic_atom": 43}]}, "structure": {"cell": {"a": 12.681, "b": 7.462, "c": 9.098, "beta": 91.26}, "sites": [["Cs", "2a", 0, 0, 0], ["Cs", "4c", 0.1669, 0.4873, 0.6726], ["Sr", "2b", 0, 0.9784, 0.5], ["Cr", "4c", 0.1639, 0.4896, 0.1557], ["Cl", "2a", 0, 0.5045, 0], ["Cl", "4c", 0.0843, 0.2424, 0.323], ["Cl", "4c", 0.0896, 0.7162, 0.3139], ["Cl", "4c", 0.179, 0.989, 0.6863], ["Cl", "4c", 0.2424, 0.27, 0.002]], "relaxed_in": "r²SCAN+U+rVV10 (U = 1 eV on Cr)", "starting_structure": "a calculated one from the Alexandria database"}, "ground_state": {"method": "r²SCAN+U+rVV10", "program": "dft", "energy_above_hull_meV_per_atom": 24}, "notes_on_the_results": {"notes": ["By their coarse meshes of k-points, the list's energies can be several meV off.", "The crystal's relaxation began in space group P-3m1 with 15 atoms in the primitive cell, and didn't keep that symmetry.", "The magnetic order is undecided, since the lowest states are too close to rank with confidence. One of them has opposed spins and no net moment, and the values are for another. The pairs that Cl bridges at over 140° are Cr–Cl–Cr at 4.98 Å (175°) and 5.20 Å (175°).", "This is the lowest state found from ten collinear starts. The list's distances and energies, per Cr, are from rougher runs with fewer k-points, on the structure relaxed from parallel spins. With the full k-points, and relaxed only where that promised a gain, the best other state lies 0.6 meV per Cr higher. In the rougher runs, an opposed order at +0.6 meV per Cr has a gap in r²SCAN+U+rVV10 that is 0.07 eV wider than parallel spins'. The list leaves out further states, from +10.4 up.", "The electrons with a U may settle in several states, and this is the lowest that a search found in this cell. The orbitals with a U have less symmetry than the starting structure, and the atoms were free to follow."]}}